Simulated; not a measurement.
{"formula": "Cs2MnPo2S6", "space_group": "P6_3/mcm", "property": "magnetic ground state among collinear orders", "method": {"name": "r²SCAN+rVV10", "program": "dft", "known_error": "On insulators without a U in our tests, it told rightly whether a magnet has a net moment or is an antiferromagnet in 124 of 135, missed measured ordered moments by 0.4 μB on average, and gave an order to 9 of 22 that really have none."}, "notes": ["The moments are spins alone, and a site's is that within a sphere whose radius is about 0.4 of its atom's shortest bond.", "The values with spin–orbit coupling rest on a further run, with no atom moved and the spins started along c. All the others leave it out.", "Nearly all the compounds of Po from which the hull is built are copies of like elements' compounds, so a missing competing phase is likelier than usual.", "The ground state's two gaps alone don't show whether spin–orbit coupling has inverted the bands.", "Without spin–orbit coupling, the gap in r²SCAN+rVV10 of a compound of Pb, Bi or Po can be far wider than the real one, as it is in PbTe and Bi₂Te₃.", "With spin–orbit coupling a gap in r²SCAN+rVV10 is usually too narrow, unless the bands are inverted, so it needn't be nearer the real one than the gap without."], "caution": "Some of these results are doubtful; see the notes after them.", "structure": {"cell": {"a": 6.756, "c": 16.561}, "sites": [["Cs", "4c", "1/3", "2/3", 0.25], ["Mn", "2b", 0, 0, 0], ["Po", "4d", "1/3", "2/3", 0], ["S", "12k", 0.3192, 0, 0.0901]], "relaxed_in": "r²SCAN+rVV10", "starting_structure": "a guess, made by putting other elements into another crystal's structure, with its cell estimated from like compounds, by learned potentials and a fit to DFT's volumes"}, "values": {"magnetic_order": "ferromagnetic", "kind_of_order_is_decided_in_this_method": false, "net_moment_μB_per_formula_unit": 5.0, "magnetisation_T": 0.18, "site_moments_μB": {"Mn": 4.4}, "with_spin_orbit": {"sizes_of_spin_moments_μB": {"Mn": 4.39}, "net_spin_moment_μB_per_formula_unit": 4.97}, "without_it_on_the_same_k_points": {"sizes_of_spin_moments_μB": {"Mn": 4.4}, "net_spin_moment_μB_per_formula_unit": 5.0}, "list_of_orders": [{"order": "spins opposed in 2/3 of the Mn–Mn pairs at 6.76 Å and half at 8.28 Å", "energy_meV_per_magnetic_atom": -0.7}, {"order": "spins opposed in 2/3 of the Mn–Mn pairs at 6.76 Å and none at 8.28 Å", "energy_meV_per_magnetic_atom": -0.6}, {"order": "spins opposed in 2/3 of the Mn–Mn pairs at 6.76 Å and all at 8.28 Å", "energy_meV_per_magnetic_atom": -0.6}, {"order": "spins opposed in none of the Mn–Mn pairs at 6.76 Å and all at 8.28 Å", "energy_meV_per_magnetic_atom": -0.2}, {"order": "parallel spins", "energy_meV_per_magnetic_atom": 0}]}, "ground_state": {"method": "r²SCAN+rVV10", "program": "dft", "energy_above_hull_meV_per_atom": 0}, "notes_on_the_results": {"notes": ["By their coarse meshes of k-points, the list's energies can be several meV off.", "The lowest orders that were compared lie within 1 meV per magnetic atom of each other, so in this method the crystal would order only below about 10 K, if at all, unless other pairs of spins couple more strongly.", "The crystal's relaxation began in space group P-3c1 with 22 atoms in the primitive cell, and ended within 0.03 Å of the higher symmetry of space group P6_3/mcm.", "The magnetic order is undecided, since the lowest states are too close to rank with confidence. One of them has opposed spins and no net moment, and the values are for another.", "No state is clearly lower than this one, of those found from six collinear starts. The list's distances and energies, per Mn, are from rougher runs with fewer k-points, on the structure relaxed from parallel spins. With the two compared states relaxed and with the full k-points, the best other state (spins opposed in 2/3 of the pairs at 6.76 Å and none at 8.28 Å) lies 0.6 meV per Mn lower. That is so slight that parallel spins are shown by convention. The gap depends on the order: in r²SCAN+rVV10 and on the same k-points, another state, with opposed spins and no net moment, has a gap that is 0.09 eV wider. The list leaves out further states, from −0.1 up."]}}